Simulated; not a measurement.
{"material": "amorphous SiO₂/largely crystalline HfO₂ with an oxide layer of 50% Ge and 50% In", "family": "dipole layers between amorphous silica and largely crystalline hafnia", "design": {"dopant": "In", "codopant": "Ge", "share": 50}, "added_cations_1e14_per_cm2": {"Ge": 3.63, "In": 3.63}, "method": "Learned potentials made this structure. NEP89 quenched the two films, and PET-MAD relaxed them, and then, with every mass set to 25 u, melted the middle of the stack at 5000 K, held it at 3200 K for 4.5 ps, cooled it to 1400 K in 9 ps and then to 100 K, and relaxed it. r²SCAN at 500 eV (PAW, Γ point, dipole correction) then relaxed it for up to 12 steps, towards 0.12 eV/Å. Atoms tagged 0 stayed where the potentials put them, and those tagged 2 moved as one body. The undoped stacks' and crystalline oxides' values were calculated beforehand in the DFT code, with the same PAW files. A threshold shift is the vacuum step of a blank, which is the same stack with a layer of HfO₂, less this stack's.", "check_against_measurements": "This method missed its check: for six elements, differences between mean shifts were 0.32 V off, where 0.25 was allowed and predicting no change gives 0.44. That supports a large change's direction, and not its size. The other quantities are unchecked. No measured shift was compared for Ge. No measured shift was compared for In.", "limits": "There is no silicon channel, gate metal or fixed charge, and the layer was put at the interface by hand. The potentials have no explicit long-range electrostatics. PET-MAD's energies favour large dipoles more than r²SCAN's do, so it probably exaggerates differences between layers. The slab's free faces can set its gap. The melt's height is fixed by an assumed volume for each oxide, which the added thickness mostly repeats.", "note": "This is one small glass. Its step scatters from glass to glass by 0.6 to 1.2 V, depending on the layer, so only the mean of many is a prediction. A state's shares are as the DFT code divides it among the atoms, and another division would give other shares.", "zero_of_the_shifts": "The blank only adds HfO₂ to HfO₂, which should shift nothing, yet its vacuum step lies 0.26 ± 0.05 V from that of the stack with no layer, for an unknown cause. So the zero of these shifts is unsure by about that much, and those from the blank were mostly more negative than the measured ones. This layer's mean shift is negative from the blank and positive from the stack with no layer, so the calculation doesn't show which way it moves a threshold.", "threshold_shift_of_all_cells_V": {"mean": -0.031, "standard_error": 0.067, "cells": 126, "mean_from_the_stack_with_no_layer": 0.234}, "r2SCAN": {"vacuum_step_hafnia_less_silica_eV": -2.147, "slab_gap_eV": 3.351, "highest_filled_state_shares": {"Si": 0.02, "O": 0.95, "Hf": 0.01, "Ge": 0.0, "In": 0.02}, "lowest_empty_state_shares": {"Si": 0.01, "O": 0.54, "Hf": 0.16, "Ge": 0.21, "In": 0.09}, "threshold_shift_V": 1.185, "largest_force_left_eV_per_angstrom": 0.235, "dopants": {"Ge": {"effective_coordination_number": 4.03, "oxygen_bond_angstrom": 1.786, "share_of_its_oxygens_on_Si": 0.0, "share_of_its_oxygens_on_Hf": 0.79}, "In": {"effective_coordination_number": 4.2, "oxygen_bond_angstrom": 2.075, "share_of_its_oxygens_on_Si": 0.5, "share_of_its_oxygens_on_Hf": 0.5}}, "Si_O_Si_bridges": 42, "oxygens_on_one_Si": 12, "O_O_bonds": 0}, "structure_from_the_learned_potentials": {"cell_angstrom": [10.5, 10.5, 29.0], "elements": "Si O Si O O Si Si O Si O O O O Si O Si O O O O Si O Si O O Si Si Si O O O O Si O O Si O O O Si O O O Si O Si O O O O O O O Si Si O O O O O O O Si Si Si O Si O O Si O O Hf Hf Hf Hf Hf O O O Hf Hf O Hf Hf O O O O O O Hf O O O O O O Hf Hf O Hf O O O O O O Hf O O O Hf O Hf O Hf Hf O O O O O Hf O Hf O O O O O Hf Hf O Hf Hf O O O O O O O O O O O Ge O Ge O O In In Ge O O O O O O O Ge In O In", "tags": "1111001010010000000001011110000101010010101000101011001100011111111100112221222221112211211212121111121211121212221211212212121212211221211121221111111111111111111111", "positions_angstrom": [[7.025, 4.76, 9.03], [4.643, 2.719, 11.842], [0.881, 1.54, 11.223], [10.188, 0.768, 12.018], [0.617, 8.298, 5.682], [5.634, 7.336, 8.363], [5.26, 4.197, 11.427], [6.863, 6.361, 8.813], [10.04, 7.66, 10.987], [8.092, 10.269, 7.759], [0.619, 5.64, 5.818], [5.048, 8.143, 9.64], [3.835, 1.949, 5.192], [0.667, 4.243, 6.648], [4.625, 6.351, 7.537], [8.202, 0.136, 6.164], [4.425, 3.103, 7.434], [7.179, 9.641, 5.352], [0.771, 4.534, 8.247], [8.822, 2.155, 8.393], [4.677, 1.736, 8.272], [5.675, 4.216, 9.823], [8.435, 2.931, 7.026], [2.69, 9.353, 9.531], [8.181, 2.431, 11.801], [4.329, 6.918, 12.584], [3.853, 1.445, 11.151], [1.352, 7.004, 6.278], [7.817, 1.752, 6.041], [5.42, 7.312, 5.191], [9.778, 3.491, 6.326], [0.198, 8.904, 10.213], [3.579, 0.453, 5.835], [7.727, 0.081, 12.851], [2.006, 3.444, 6.216], [3.95, 8.999, 10.482], [9.753, 10.49, 5.684], [1.272, 7.04, 7.912], [3.501, 8.0, 11.656], [5.799, 8.831, 5.757], [4.502, 10.425, 11.138], [2.869, 7.014, 5.73], [2.388, 1.36, 11.862], [7.788, 0.97, 8.807], [6.238, 1.427, 8.596], [0.658, 9.84, 6.18], [8.211, 4.461, 10.109], [2.009, 0.063, 5.625], [10.151, 6.359, 9.941], [0.725, 9.852, 7.789], [8.135, 0.406, 10.26], [1.968, 5.547, 10.27], [3.978, 0.544, 7.413], [3.627, 3.347, 6.038], [5.427, 5.747, 16.206], [0.974, 0.876, 9.755], [5.976, 8.555, 7.35], [4.214, 4.76, 5.439], [7.401, 4.099, 7.549], [0.52, 7.087, 12.182], [8.579, 7.868, 11.518], [3.788, 1.876, 9.602], [8.092, 4.003, 11.669], [0.993, 5.916, 9.058], [8.56, 0.873, 11.771], [5.825, 7.386, 12.828], [1.16, 9.839, 9.322], [9.202, 4.717, 12.631], [4.566, 9.791, 5.274], [4.319, 6.324, 5.934], [0.545, 3.1, 11.13], [3.454, 6.901, 13.935], [6.932, 4.417, 22.278], [9.52, 2.664, 23.376], [4.27, 9.666, 23.369], [2.763, 4.349, 18.265], [9.522, 9.663, 23.373], [8.373, 0.917, 23.802], [5.523, 6.165, 21.793], [2.802, 6.166, 21.988], [1.686, 4.417, 22.28], [5.482, 6.006, 19.599], [9.463, 4.444, 16.719], [0.292, 2.875, 19.679], [9.519, 6.162, 23.375], [5.564, 4.419, 23.752], [4.734, 5.413, 17.704], [1.516, 4.526, 20.152], [0.313, 7.919, 23.742], [4.135, 8.031, 19.064], [1.824, 6.316, 18.301], [1.686, 7.917, 22.272], [1.444, 2.9, 18.162], [8.372, 4.417, 23.804], [6.676, 2.892, 17.751], [0.313, 4.412, 23.75], [2.052, 4.742, 16.333], [1.04, 0.911, 20.174], [8.21, 7.989, 18.82], [5.888, 9.188, 16.202], [4.385, 0.825, 19.729], [6.935, 7.912, 22.274], [4.3, 5.408, 11.882], [2.799, 2.669, 21.992], [6.911, 0.876, 19.905], [10.105, 6.226, 14.812], [9.776, 7.011, 17.925], [0.275, 2.659, 21.794], [5.301, 2.6, 19.505], [8.054, 6.163, 21.982], [6.554, 7.92, 20.211], [5.52, 2.675, 21.793], [6.936, 0.917, 22.274], [2.799, 9.667, 21.981], [2.576, 8.315, 17.64], [5.562, 0.918, 23.741], [8.051, 4.439, 18.151], [5.274, 9.571, 19.683], [8.373, 7.909, 23.802], [4.05, 2.55, 17.746], [8.048, 2.668, 21.987], [3.123, 7.92, 23.799], [4.174, 4.276, 19.809], [4.27, 2.668, 23.378], [1.376, 8.152, 20.169], [1.684, 0.916, 22.274], [9.584, 4.692, 19.46], [3.122, 0.915, 23.8], [7.185, 6.254, 18.52], [0.272, 9.668, 21.788], [5.563, 7.917, 23.745], [0.716, 4.935, 11.741], [0.409, 5.922, 16.586], [3.122, 4.42, 23.809], [4.271, 6.167, 23.378], [0.254, 6.352, 19.745], [5.522, 9.662, 21.786], [6.605, 9.297, 18.079], [7.048, 5.4, 16.197], [6.693, 4.307, 20.02], [0.278, 6.162, 21.795], [9.276, 7.631, 20.338], [0.313, 0.912, 23.748], [8.046, 9.664, 21.992], [8.068, 0.718, 16.968], [3.795, 9.987, 16.835], [3.041, 1.916, 15.162], [3.896, 1.285, 16.501], [9.003, 2.376, 18.914], [0.544, 9.748, 19.785], [5.627, 0.936, 15.935], [1.274, 9.618, 18.156], [1.47, 7.024, 13.993], [7.403, 8.608, 12.993], [8.246, 0.835, 18.714], [9.267, 9.933, 19.147], [5.107, 7.376, 16.192], [6.645, 4.434, 12.255], [1.596, 7.638, 16.019], [4.841, 4.747, 15.104], [7.307, 8.808, 15.063], [1.719, 4.755, 13.377], [7.062, 1.982, 16.22], [8.509, 4.752, 14.752], [7.713, 2.815, 14.903], [3.051, 3.93, 14.689]]}, "structure_after_r2SCAN": {"cell_angstrom": [10.5, 10.5, 29.0], "elements": "Si O Si O O Si Si O Si O O O O Si O Si O O O O Si O Si O O Si Si Si O O O O Si O O Si O O O Si O O O Si O Si O O O O O O O Si Si O O O O O O O Si Si Si O Si O O Si O O Hf Hf Hf Hf Hf O O O Hf Hf O Hf Hf O O O O O O Hf O O O O O O Hf Hf O Hf O O O O O O Hf O O O Hf O Hf O Hf Hf O O O O O Hf O Hf O O O O O Hf Hf O Hf Hf O O O O O O O O O O O Ge O Ge O O In In Ge O O O O O O O Ge In O In", "tags": "1111001010010000000001011110000101010010101000101011001100011111111100112221222221112211211212121111121211121212221211212212121212211221211121221111111111111111111111", "positions_angstrom": [[7.071, 4.767, 9.026], [4.714, 2.709, 11.855], [0.942, 1.564, 11.211], [10.253, 0.785, 12.008], [0.617, 8.298, 5.682], [5.634, 7.336, 8.363], [5.36, 4.166, 11.404], [6.863, 6.361, 8.813], [10.14, 7.665, 10.993], [8.092, 10.269, 7.759], [0.619, 5.64, 5.818], [5.059, 8.132, 9.652], [3.835, 1.949, 5.192], [0.667, 4.243, 6.648], [4.625, 6.351, 7.537], [8.202, 0.136, 6.164], [4.425, 3.103, 7.434], [7.179, 9.641, 5.352], [0.771, 4.534, 8.247], [8.822, 2.155, 8.393], [4.677, 1.736, 8.272], [5.748, 4.164, 9.809], [8.435, 2.931, 7.026], [2.718, 9.352, 9.545], [8.331, 2.5, 11.794], [4.456, 6.897, 12.525], [3.902, 1.443, 11.166], [1.352, 7.004, 6.278], [7.817, 1.752, 6.041], [5.42, 7.312, 5.191], [9.778, 3.491, 6.326], [0.243, 8.93, 10.218], [3.579, 0.453, 5.835], [7.768, 0.161, 12.839], [2.006, 3.444, 6.216], [3.973, 8.998, 10.495], [9.753, 10.49, 5.684], [1.272, 7.04, 7.912], [3.543, 7.995, 11.689], [5.799, 8.831, 5.757], [4.535, 10.415, 11.157], [2.869, 7.014, 5.73], [2.436, 1.368, 11.875], [7.788, 0.97, 8.807], [6.238, 1.427, 8.596], [0.658, 9.84, 6.18], [8.268, 4.514, 10.104], [2.009, 0.063, 5.625], [10.221, 6.362, 9.966], [0.725, 9.852, 7.789], [8.153, 0.442, 10.271], [2.043, 5.541, 10.243], [3.978, 0.544, 7.413], [3.627, 3.347, 6.038], [5.742, 5.978, 16.121], [1.035, 0.894, 9.749], [5.976, 8.555, 7.35], [4.214, 4.76, 5.439], [7.401, 4.099, 7.549], [0.661, 7.118, 12.171], [8.696, 7.871, 11.561], [3.817, 1.875, 9.622], [8.197, 4.07, 11.672], [1.032, 5.907, 9.053], [8.63, 0.931, 11.759], [5.935, 7.416, 12.703], [1.194, 9.855, 9.31], [9.314, 4.816, 12.614], [4.566, 9.791, 5.274], [4.319, 6.324, 5.934], [0.616, 3.125, 11.112], [3.634, 6.771, 13.906], [7.573, 4.378, 22.314], [10.16, 2.625, 23.413], [4.91, 9.627, 23.405], [3.355, 4.343, 18.237], [10.162, 9.624, 23.41], [9.013, 0.878, 23.838], [6.164, 6.126, 21.83], [3.442, 6.127, 22.025], [2.326, 4.378, 22.317], [6.066, 6.03, 19.572], [9.783, 4.553, 16.767], [0.98, 2.808, 19.718], [10.159, 6.123, 23.412], [6.204, 4.38, 23.789], [5.267, 5.538, 17.687], [2.195, 4.48, 20.164], [0.953, 7.88, 23.779], [4.77, 7.996, 19.099], [2.421, 6.315, 18.28], [2.326, 7.878, 22.309], [2.047, 2.868, 18.15], [9.012, 4.378, 23.841], [7.276, 2.906, 17.851], [0.953, 4.373, 23.786], [2.488, 4.703, 16.344], [1.714, 0.845, 20.188], [8.814, 7.926, 18.849], [6.314, 9.301, 16.267], [5.022, 0.799, 19.744], [7.575, 7.872, 22.31], [4.404, 5.395, 11.825], [3.439, 2.63, 22.029], [7.56, 0.804, 19.932], [10.469, 6.289, 14.858], [10.381, 6.952, 18.004], [0.915, 2.62, 21.831], [5.905, 2.594, 19.541], [8.694, 6.124, 22.019], [7.186, 7.881, 20.235], [6.16, 2.636, 21.829], [7.576, 0.878, 22.311], [3.439, 9.628, 22.017], [3.255, 8.196, 17.47], [6.202, 0.879, 23.778], [8.728, 4.33, 18.442], [5.901, 9.542, 19.724], [9.013, 7.87, 23.838], [4.643, 2.585, 17.777], [8.689, 2.629, 22.024], [3.763, 7.881, 23.836], [4.814, 4.297, 19.778], [4.91, 2.629, 23.415], [1.99, 8.096, 20.249], [2.324, 0.877, 22.311], [10.269, 4.61, 19.627], [3.763, 0.876, 23.836], [7.793, 6.158, 18.511], [0.912, 9.629, 21.825], [6.204, 7.878, 23.782], [0.863, 4.939, 11.761], [0.884, 5.903, 16.569], [3.762, 4.381, 23.846], [4.911, 6.128, 23.415], [0.903, 6.346, 19.776], [6.162, 9.623, 21.822], [7.203, 9.253, 18.082], [7.337, 6.018, 15.861], [7.314, 4.268, 20.111], [0.919, 6.123, 21.832], [9.88, 7.582, 20.369], [0.953, 0.872, 23.785], [8.686, 9.625, 22.028], [8.648, 0.762, 16.979], [4.297, 10.079, 16.78], [3.574, 2.03, 15.158], [4.415, 1.376, 16.483], [9.659, 2.307, 18.995], [1.221, 9.688, 19.755], [6.175, 0.992, 16.024], [1.981, 9.487, 18.172], [1.68, 7.166, 13.931], [7.463, 8.682, 12.915], [8.878, 0.776, 18.724], [9.926, 9.876, 19.11], [5.162, 7.59, 16.251], [6.725, 4.422, 12.25], [2.017, 7.62, 16.0], [5.148, 4.865, 15.145], [7.529, 8.829, 14.973], [1.9, 4.702, 13.354], [7.61, 2.039, 16.286], [8.759, 4.977, 14.787], [8.105, 2.989, 14.986], [3.401, 4.046, 14.569]]}, "run_times": ["melt and quench of 2 cells with the learned potential PET-MAD, 64 runs (166 atoms): 2,093 to 8,731 s each on 4 vCPUs (AMD EPYC, Intel Xeon).", "r²SCAN relaxation, 128 runs (166 atoms): 123 to 1,197 s each on 16 vCPUs (AMD EPYC, Intel Xeon).", "HSE06 single point, 4 runs (166 atoms): 577 to 977 s each on 16 vCPUs (AMD EPYC, Intel Xeon)."]}